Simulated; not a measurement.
{"formula": "Ti3SeCl7", "space_group": "P3", "property": "band gap", "method": {"name": "HSE06, without phonons or spin–orbit coupling", "program": "dft", "known_error": "In our tests on 44 magnetic insulators of 3d metals, HSE06 missed the measured gap, mostly an edge of absorption, by 0.7 eV on average, and was usually too wide."}, "notes": ["The least direct gap is taken within one spin.", "HSE06's band edges were sought on its k-mesh, at points where the ground state's bands lie at or near their edges, and where its own levels pointed to a narrower gap. So a place that symmetry doesn't fix is usually taken from those bands, and is only rough.", "HSE06 can hold up moments and open a false gap in a compound that is really a metal, as many with one d electron or a mixed valence are.", "Coordinates of k are in the reciprocal axes of the conventional cell.", "The remaining notes are on the crystal's structure and ground state.", "r²SCAN+U+rVV10 can choose the wrong magnetic order, or give one to a crystal that really has none.", "A U can give moments to a compound with one d electron that really has none, as it does the metal SrVO₃, and VO₂, whose ions really pair.", "With a U, an order of the d orbitals can distort a crystal far more than it really does."], "values": {"band_gap_eV": 2.4, "gap_type": "indirect", "valence_top_at": "near k = (0.45, 0.05, 0.17)", "conduction_bottom_at": "near k = (0, 0, 0.25)", "least_direct_gap_eV": 2.47, "least_direct_gap_at": "L", "sizes_of_the_largest_moments_within_atomic_spheres_μB": {"Ti": 0.81}}, "structure": {"cell": {"a": 7.107, "c": 5.954}, "sites": [["Ti", "3d", 0.1595, 0.3195, 0], ["Se", "1a", 0, 0, 0.2667], ["Cl", "1b", "1/3", "2/3", 0.7569], ["Cl", "3d", 0.0112, 0.5022, 0.2188], ["Cl", "3d", 0.3246, 0.1701, 0.7636]], "relaxed_in": "r²SCAN+U+rVV10 (U = 1.4 eV on Ti)", "starting_structure": "a calculated one, made by putting other elements into a structure from the Materials Project or the Crystallography Open Database and relaxing it with the learned potential PET-OMat"}, "ground_state": {"method": "r²SCAN+U+rVV10", "program": "dft", "energy_above_hull_meV_per_atom": 10, "band_gap_eV": 1.52, "magnetic_order": "ferromagnetic", "kind_of_order_is_decided_in_this_method": false}, "notes_on_the_results": {"notes": ["Both edges belong to the majority spin.", "The remaining notes are on the crystal's structure and ground state.", "The crystal's relaxation began in space group P3m1 with 11 atoms in the primitive cell, and didn't keep that symmetry."]}, "run_times": {"this_property": ["HSE06 single point with band energies (11 atoms, 36 k-points, bands at 12 k-points, spin-polarised): 99 s on 16 vCPUs (AMD EPYC)."]}}